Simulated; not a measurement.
{"formula": "Ba2ZnMoO6", "space_group": "Fm-3m", "property": "doping limits", "method": {"name": "r²SCAN supercells of the charged native defects, at one k-point, corrected for their size, and set against HSE06's band edges", "program": "VASP 6.6.1, with our DFT code for the band edges and the permittivity, and pydefect 0.10.1 for the correction", "known_error": "Where two crystals' limits differed by 0.75 eV or more, the one with the lower value had reached the higher measured carrier density in 26 of 26 p-type pairs, mostly against three oxides, and 36 of 47 n-type ones, and in wide gaps the limits can be too hopeful by 0.7 eV or more."}, "notes": ["A limit is the Fermi level at which the first of these native defects costs nothing, and says nothing of whether a dopant dissolves or is shallow.", "Aligned by the mean electrostatic potential, HSE06's valence-band top lies 0.79 eV below r²SCAN's, and its conduction-band bottom 0.24 eV above r²SCAN's, whose gap is 2.59 eV with the supercell's settings. HSE06 can make a gap this wide too narrow, and both limits too hopeful. In our tests the limits were up to 0.7 eV too hopeful in main-group oxides and nitrides, and the gaps fell shortest in salts, while those of titanates and a tantalate were about right. The chemical potentials are bounded by the crystal's competing phases, calculated in our DFT code with r²SCAN at 0 K, and by O₂ at 1000 K and 1 bar, with free energies from CODATA and the NIST-JANAF tables. Any lower form of its own formula is ignored.", "The remaining notes are on the crystal's structure and ground state.", "The gap in r²SCAN is typically 20 to 30% too narrow, by our tests."], "caution": "Some of these results are doubtful; see the notes after them.", "structure": {"cell": {"a": 8.111}, "sites": [["Ba", "8c", 0.25, 0.25, 0.25], ["Zn", "4a", 0, 0, 0], ["Mo", "4b", 0.5, 0.5, 0.5], ["O", "24e", 0.2626, 0, 0]], "relaxed_in": "r²SCAN", "starting_structure": "a calculated one from the Materials Cloud three-dimensional crystals database, as copied in the data set Massive Atomic Diversity"}, "values": {"host_band_gap_eV": 3.62, "p_type_limit_above_valence_band_eV": 1.99, "n_type_limit_below_conduction_band_eV": -0.1, "growth_for_these_limits": "the best for each doping", "are_only_lower_bounds": true}, "ground_state": {"method": "r²SCAN", "program": "our DFT code", "energy_above_hull_meV_per_atom": 0, "magnetic_order": "none"}, "notes_on_the_results": {"notes": ["The limits are from vacancies of Ba, Zn, Mo and O; the vacancy of a whole MoO₆ ion; interstitial Ba, Zn, Mo and O; the antisites O on Ba, O on Zn, O on Mo, Ba on O, Zn on O, Mo on O, Mo on Ba, Mo on Zn and Zn on Mo. Net charges are in brackets, with any spin. With its electrons paired, each is taken at its usual charges, or, if it has none, at growing charges of both signs, up to one that is too great for it, and beyond 4 only as far as its ions' full charges lead. Unpaired electrons are tried where one of those states has a level for them. A listed state needn't be the defect's stable one anywhere in the gap, and at a high charge may include carriers that the host traps beside it. No molecular ion was calculated as an interstitial. The supercell has 60 atoms, and its images lie 9.9 Å apart. There, at one mean-value k-point, away from Γ, VASP relaxed 99 defect structures with PBEsol, and then, with r²SCAN, each defect's best at each charge that it held. A relaxation stops, often at its first step in the second functional, once it is predicted to gain under 4 meV more in the first or 8 meV in the second, and that gain is counted. One that runs out of steps may have up to 50 meV left. The size correction (after Kumagai and Oba) uses a static permittivity of 39.", "p-type limit: 1.99 eV, counted from the valence-band top into the gap. With the Fermi level there, Mo on Zn (4+) costs nothing. This is in the growth that favours p-type doping most, with chemical potentials, counted from the elements at 0 K, of −4.61 eV for Ba, −2.24 eV for Zn, −7.86 eV for Mo and −1.10 eV for O, in equilibrium with O₂ gas at 1000 K and 1 bar, solid Ba₂MoO₅ (structure by analogy) and solid BaZnO₂ from the Materials Project.", "In that growth, with the Fermi level at the valence-band top, the formation energies, in the order in which the donors would pin it, are −7.98 eV for Mo on Zn (4+), −2.71 eV for the O vacancy (2+), −7.04 eV for the MoO₆ vacancy (6+), −2.42 eV for Zn on O (4+), −3.01 eV for Mo on O (8+), −1.23 eV for Mo on Ba (4+), −2.09 eV for Mo on O (7+, spin 1/2), −0.95 eV for interstitial Mo (6+), −0.19 eV for Ba on O (4+), −0.15 eV for Mo on O (6+), 0.09 eV for interstitial Zn (2+), 0.54 eV for interstitial Mo (5+, spin 1/2), 0.68 eV for Zn on O (3+, spin 1/2), 0.95 eV for Mo on Ba (3+, spin 1/2), 2.17 eV for Mo on O (5+, spin 1/2), 2.31 eV for O on Zn (2+), 2.48 eV for Zn on O (2+), 5.27 eV for Mo on O (4+), 7.75 eV for Mo on O (3+, spin 1/2), 5.33 eV for interstitial Ba (2+), 3.06 eV for O on Zn (+, spin 1/2), 6.92 eV for O on Mo (2+, spin 2), 10.57 eV for Mo on O (2+), 5.69 eV for Zn on O (+, spin 1/2), 6.93 eV for O on Mo (+, spin 1/2) and 13.71 eV for Mo on O (+, spin 1/2). For a lower form of Mo on O (8+) there is only a rough estimate from PBEsol, by which it would pin the Fermi level later. Mo on Zn (4+) has 6 O at 1.93 Å, where Zn had 6 O at 2.13 Å.", "n-type limit: −0.10 eV, counted from the conduction-band bottom into the gap, and so inside the band. Only with the Fermi level there would the Zn vacancy (2−) cost nothing. In a gap this wide, the error in that edge leaves it open whether n-type doping is hindered. This is in the growth that favours n-type doping most, with chemical potentials, counted from the elements at 0 K, of −2.83 eV for Ba, −0.02 eV for Zn, −0.71 eV for Mo and −3.26 eV for O, in equilibrium with solid ZnO from the Materials Project, solid BaMoO₄ from the Materials Project and solid BaZn₁₃ from the Materials Project.", "In that growth, with the Fermi level at the conduction-band bottom, the formation energies, in the order in which the acceptors would pin it, are 0.19 eV for the Zn vacancy (2−), 1.72 eV for Zn on Mo (4−), 1.47 eV for the Ba vacancy (2−), 5.07 eV for the Mo vacancy (6−), 3.08 eV for Zn on Mo (3−, spin 1/2), 6.34 eV for the Mo vacancy (5−, spin 1/2), 6.12 eV for O on Zn (4−), 6.34 eV for O on Ba (4−), 10.02 eV for O on Mo (6−), 5.91 eV for O on Zn (3−, spin 1/2), 4.01 eV for interstitial O (2−), 6.11 eV for O on Ba (3−, spin 1/2), 10.56 eV for O on Mo (5−, spin 1/2), 5.63 eV for O on Zn (2−), 11.56 eV for O on Mo (4−), 5.84 eV for O on Ba (2−), 12.31 eV for O on Mo (3−, spin 1/2), 4.79 eV for interstitial O (−, spin 1/2), 13.81 eV for O on Mo (2−, spin 1), 7.02 eV for O on Zn (−, spin 1/2), 8.10 eV for O on Ba (−, spin 1/2) and 15.58 eV for O on Mo (−, spin 3/2). Where a defect costs more at a greater charge, by these energies it never takes that charge with the Fermi level in the gap. Around the Zn vacancy (2−), its 6 nearest O (at first 2.13 Å away) move about 0.1 Å outwards.", "O on Ba (2+), O on Ba (+), O on Zn (4+), O on Zn (3+), O on Mo (4+) and O on Mo (3+) are left out, since each doesn't hold that charge here, and takes electrons from the valence band or from distant atoms. Ba on O (2+), O on Mo (8−), O on Mo (7−), Ba on O (2−), Ba on O (−), Zn on O (2−), Zn on O (−), Mo on O (2−) and Mo on O (−) are left out, since each doesn't hold that charge here, and gives electrons to the conduction band or to distant atoms. Whether a defect holds a charge was tested only in PBEsol or r²SCAN, so a state that is left out might be held with the Fermi level between r²SCAN's band edge and HSE06's. The n-type limit lies beyond r²SCAN's own band edge, so such a state could pin the Fermi level sooner. A hole or an electron in a wide orbital that is made of a band's own states is taken to move with that band's edge from r²SCAN to HSE06. The formation energies above include that change, which is 0.79 eV for O on Mo (2+, spin 2).", "A self-trapped electron in the perfect crystal, which isn't counted here, costs nothing with the Fermi level 0.36 eV below the conduction-band bottom, so by this method it pins the Fermi level there first."]}, "run_times": {"this_property": ["Our DFT code, r²SCAN single point (10 atoms, 4×4×4 k-mesh): 4 s on 4 vCPUs (Intel Xeon 6975P-C).", "Our DFT code, HSE06 single point with band energies (10 atoms, 4×4×4 k-mesh, bands at 2 k-points): 24 s on 16 vCPUs (AMD EPYC).", "Our DFT code, r²SCAN single point with band energies (10 atoms, 5×5×5 k-mesh, bands at 4 k-points): 4 s on 4 vCPUs (AMD EPYC).", "Our DFT code, r²SCAN DFPT Γ-point phonons, permittivity and Born charges with their ground state (10 atoms, 5×5×5 k-mesh, further k-points of its own for the field's response): 19 s on 16 vCPUs (AMD EPYC).", "pydefect, finite-size charge corrections, 153 runs: 1 to 3 s each on 4 vCPUs, summing to 5.2 min.", "Its runs, timed or not, include those on the perfect crystal, and any on an element, but not those behind its hull of competing phases."]}}